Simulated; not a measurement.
{"formula": "YAg2", "space_group": "I4/mmm", "property": "relaxed structure and ground state", "method": {"name": "r²SCAN", "program": "dft", "in_general": "The crystal is relaxed with density functional theory in a plane-wave PAW code, using r²SCAN, a meta-GGA functional, with spin. DFT starts from a learned potential's guess (PET-MAD or PET-OMat) where that lies near the starting structure, and from the starting structure too where the guess goes far. A few collinear magnetic orders are tried wherever a moment survives, and the relaxation keeps the starting symmetry unless such an order lowers it. All this is at 0 K, for perfectly ordered crystals, without zero-point energy, spin–orbit coupling, a Hubbard U or long-range dispersion forces."}, "values": {"volume_Å3_per_atom": 21.23, "density_g_per_cm3": 7.94, "formation_energy_eV_per_atom": -0.315, "cohesive_energy_eV_per_atom": 3.6, "band_gap_eV": 0.0, "magnetic_order": "none"}, "structure": {"cell": {"a": 3.715, "c": 9.226}, "sites": [["Y", "2a", 0, 0, 0], ["Ag", "4e", 0, 0, 0.3291]], "relaxed_in": "r²SCAN", "starting_structure": "a calculated one from the Materials Project", "before_relaxation": {"space_group": "I4/mmm", "cell": {"a": 3.72, "c": 9.217}, "sites": [["Y", "2a", 0, 0, 0], ["Ag", "4e", 0, 0, 0.3293]]}}, "notes_on_the_results": {"notes": ["Relaxed YAg₂: space group I4/mmm, 3 atoms in the primitive cell, 21.23 Å³ per atom, 7.94 g/cm³", "Neighbours: Y has 10 Ag (2 at 3.04 and 8 at 3.06 Å). Ag has 5 Ag (4 at 3.01 and 1 at 3.15 Å) and 5 Y (1 at 3.04 and 4 at 3.06 Å). The shortest Y–Y distance is 3.72 Å.", "Formation energy: −0.315 eV per atom, from hcp Y (space group P6_3/mmc, ferromagnetic in r²SCAN, unlike the real metal; the moments lower it by about 40 meV per atom) and fcc Ag (space group Fm-3m).", "Magnetism: no moments. No lower state came from starting with parallel spins.", "Band gap (r²SCAN): none, so it is a metal. The density of states at the Fermi level, averaged over about 0.1 eV, is 0.38 per eV per atom."]}, "run_times": {"this_calculation": ["r²SCAN single point, 4 runs (3 atoms): from 3 s (147 k-points, spin-polarised) to 8 s (512 k-points, spin-polarised, light settings) on 4 vCPUs, summing to 19 s.", "r²SCAN relaxation, 2 runs (3 atoms, 5 steps): 6 s (576 k-points) and 22 s (3,888 k-points) on 4 vCPUs (Intel Xeon 6975P-C).", "r²SCAN single point with band energies (3 atoms, 864 k-points, bands at 278 k-points): 6 s on 4 vCPUs (AMD EPYC 9R45).", "Together these used 3.5 vCPU-minutes."]}}